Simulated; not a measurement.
{"material": "amorphous SiO₂/largely crystalline HfO₂ with an oxide layer of 75% Ho and 25% Gd", "family": "dipole layers between amorphous silica and largely crystalline hafnia", "design": {"dopant": "Ho", "codopant": "Gd", "share": 25}, "added_cations_1e14_per_cm2": {"Gd": 1.81, "Ho": 5.44}, "method": "Learned potentials made this structure. NEP89 quenched the two films, and PET-MAD relaxed them, and then, with every mass set to 25 u, melted the middle of the stack at 5000 K, held it at 3200 K for 4.5 ps, cooled it to 1400 K in 9 ps and then to 100 K, and relaxed it. r²SCAN in VASP at 420 eV (PAW, Γ point, dipole correction) then relaxed it for up to 12 steps, towards 0.12 eV/Å. Atoms tagged 0 stayed where the potentials put them, and those tagged 2 moved as one body. A threshold shift is the vacuum step of a blank, which is the same stack with a layer of HfO₂, less this stack's. The learned potential is poor for open 4f shells, so it melted Y in place of Gd, and only the DFT relaxation tells the two apart. There Gd is trivalent, with its 4f electrons held in the core, so their levels are left out of the gap. The learned potential is poor for open 4f shells, so it melted Y in place of Ho, and only the DFT relaxation tells the two apart. There Ho is trivalent, with its 4f electrons held in the core, so their levels are left out of the gap. Our DFT code has no PAW file of Eu, Gd or Yb with 4f in the core, so VASP calculated these cells. The undoped ones are our DFT code's.", "check_against_measurements": "This method missed its check: for six elements, differences between mean shifts were 0.32 V off, where 0.25 was allowed and predicting no change gives 0.44. That supports a large change's direction, and not its size. The other quantities are unchecked. Measured with Gd alone, in other stacks: about −0.35 V from a cap of unknown dose, though +0.11 V without the gate's silicon overlayer (Caraveo-Frescas et al., Applied Physics Letters, 2012). No measured shift was compared for Ho.", "limits": "There is no silicon channel, gate metal or fixed charge, and the layer was put at the interface by hand. The potentials have no explicit long-range electrostatics. PET-MAD's energies favour large dipoles more than r²SCAN's do, so it probably exaggerates differences between layers. The slab's free faces can set its gap. The melt's height is fixed by an assumed volume for each oxide, which the added thickness mostly repeats.", "note": "This is one small glass. Its step scatters from glass to glass by 0.6 to 1.2 V, depending on the layer, so only the mean of many is a prediction. A state's shares are of its weight inside VASP's PAW spheres, and another division would give other shares.", "caution": "Some of these results are doubtful; see the notes after them.", "zero_of_the_shifts": "The blank only adds HfO₂ to HfO₂, which should shift nothing, yet its vacuum step lies 0.26 ± 0.05 V from that of the stack with no layer, for an unknown cause. So the zero of these shifts is unsure by about that much, and those from the blank were mostly more negative than the measured ones. This layer's mean shift is negative from the blank and positive from the stack with no layer, so the calculation doesn't show which way it moves a threshold.", "threshold_shift_of_all_cells_V": {"mean": -0.245, "standard_error": 0.076, "cells": 127, "mean_from_the_stack_with_no_layer": 0.015}, "r2SCAN": {"vacuum_step_hafnia_less_silica_eV": -0.793, "slab_gap_eV": 4.2, "highest_filled_state_shares": {"O": 0.94, "Si": 0.0, "Hf": 0.06, "Gd": 0.0, "Ho": 0.0}, "lowest_empty_state_shares": {"O": 0.19, "Si": 0.0, "Hf": 0.76, "Gd": 0.01, "Ho": 0.03}, "threshold_shift_V": -1.029, "largest_force_left_eV_per_angstrom": 0.116, "dopants": {"Gd": {"effective_coordination_number": 5.65, "oxygen_bond_angstrom": 2.333, "share_of_its_oxygens_on_Si": 0.46, "share_of_its_oxygens_on_Hf": 0.46}, "Ho": {"effective_coordination_number": 5.18, "oxygen_bond_angstrom": 2.249, "share_of_its_oxygens_on_Si": 0.56, "share_of_its_oxygens_on_Hf": 0.48}}, "Si_O_Si_bridges": 41, "oxygens_on_one_Si": 14, "O_O_bonds": 0}, "structure_from_the_learned_potentials": {"cell_angstrom": [10.5, 10.5, 29.0], "elements": "O O Si O O O O O O Si Si Si Si O O Si O Si O O O Si Si O O Si O O Si O O O O Si O Si Si O O Si O O O O O O O O Si O O O Si O O O O Si Si Si Si O Si Si O O O O O Si O O Hf O O Hf O Hf Hf O O O Hf Hf O O Hf O Hf O Hf O O O Hf O Hf O O O O O Hf O O O O O O O O O O O O O O O O Hf O O Hf Hf O O O Hf O O Hf Hf O O O Hf O O Hf Hf O Hf Hf Hf O O Gd Ho O Ho O O Ho O O Ho Ho Ho Gd O O O O O", "tags": "11001001010010001110111011101010100111100110100101100101011000010011101021212121212121112222221211111221222211121111211111121122221122221221212211111111111111111111", "positions_angstrom": [[0.258, 3.647, 12.789], [4.331, 8.56, 9.939], [0.344, 5.976, 6.242], [9.718, 9.804, 5.43], [4.097, 2.512, 10.339], [4.152, 6.838, 7.929], [7.251, 0.693, 5.315], [8.55, 4.787, 11.853], [0.529, 8.757, 7.549], [7.74, 1.475, 10.43], [0.458, 9.596, 8.921], [3.5, 6.407, 6.502], [4.237, 4.844, 11.939], [6.832, 5.11, 6.792], [0.654, 3.058, 7.973], [5.507, 4.121, 6.66], [7.08, 0.139, 9.733], [9.915, 8.142, 11.281], [7.768, 5.336, 9.227], [6.113, 8.684, 7.934], [1.04, 2.798, 10.432], [5.299, 3.411, 9.747], [8.011, 5.888, 10.743], [4.323, 5.068, 6.045], [9.044, 7.055, 10.473], [2.989, 9.19, 10.648], [6.695, 2.732, 10.224], [5.189, 3.599, 8.168], [0.213, 2.095, 9.228], [5.562, 2.706, 5.788], [6.674, 6.4, 14.047], [8.28, 10.356, 7.518], [0.733, 7.359, 11.704], [6.818, 10.139, 8.201], [4.544, 0.043, 5.398], [1.549, 3.365, 11.858], [3.64, 1.484, 11.485], [2.453, 2.144, 12.431], [9.906, 9.383, 10.146], [5.759, 1.071, 5.952], [3.595, 9.379, 7.549], [4.429, 6.344, 12.662], [7.931, 1.252, 12.028], [9.48, 6.137, 7.171], [4.775, 1.001, 12.507], [8.721, 3.647, 7.522], [3.735, 7.748, 5.54], [1.771, 8.91, 9.647], [0.486, 8.895, 5.915], [9.18, 1.928, 9.766], [6.706, 6.606, 11.385], [1.92, 6.02, 6.719], [4.563, 8.34, 8.353], [1.223, 0.117, 17.266], [1.916, 9.595, 5.47], [4.949, 4.831, 10.486], [0.292, 7.362, 5.345], [5.986, 7.084, 12.74], [1.343, 1.237, 16.04], [8.717, 0.44, 6.046], [3.476, 9.358, 5.92], [0.119, 4.393, 5.763], [10.071, 3.192, 6.757], [9.273, 4.248, 13.23], [9.642, 1.796, 6.045], [0.574, 0.648, 8.545], [5.797, 8.621, 13.051], [2.568, 4.686, 11.854], [3.026, 0.303, 10.62], [8.234, 5.179, 7.659], [9.174, 8.803, 12.58], [5.866, 0.78, 7.548], [6.656, 5.982, 22.159], [5.806, 2.807, 18.858], [4.907, 7.095, 21.868], [3.55, 7.342, 18.471], [6.655, 4.608, 23.631], [4.835, 4.469, 19.512], [1.408, 3.318, 23.259], [5.564, 0.696, 15.152], [3.158, 4.609, 23.63], [6.762, 0.402, 20.082], [8.407, 8.568, 23.255], [0.151, 3.873, 19.442], [1.41, 9.823, 21.672], [2.967, 8.43, 15.06], [6.783, 6.925, 17.933], [0.372, 2.546, 16.033], [3.156, 5.982, 22.156], [3.156, 9.858, 23.631], [10.157, 0.735, 22.155], [10.157, 4.611, 23.632], [3.157, 2.168, 23.685], [6.657, 7.418, 23.684], [1.444, 0.272, 19.324], [1.408, 4.572, 21.675], [1.194, 8.748, 15.944], [8.927, 3.228, 18.758], [5.399, 8.256, 18.992], [3.822, 3.853, 17.75], [8.26, 10.487, 18.021], [8.405, 4.573, 21.676], [8.407, 3.318, 23.258], [10.304, 5.828, 20.039], [10.157, 2.17, 23.683], [3.156, 7.417, 23.681], [4.907, 1.846, 21.868], [10.157, 7.421, 23.683], [7.355, 2.048, 16.783], [0.201, 8.84, 19.287], [5.374, 0.415, 17.746], [8.405, 9.822, 21.671], [10.031, 0.67, 20.052], [8.387, 7.651, 18.979], [0.399, 7.838, 14.44], [2.877, 1.887, 16.122], [8.406, 7.097, 21.867], [3.264, 0.857, 20.074], [7.831, 5.69, 16.77], [7.047, 10.324, 16.32], [1.323, 2.389, 18.942], [6.331, 5.663, 19.604], [4.864, 2.249, 16.887], [6.656, 0.732, 22.158], [2.774, 5.311, 14.933], [3.344, 5.914, 19.855], [10.156, 9.861, 23.624], [1.408, 8.568, 23.255], [4.906, 9.82, 21.674], [1.408, 1.849, 21.868], [8.824, 9.494, 19.651], [10.38, 7.028, 18.385], [4.908, 4.57, 21.673], [6.658, 2.168, 23.684], [6.658, 9.859, 23.63], [4.907, 8.566, 23.257], [3.0, 9.214, 18.945], [8.407, 1.849, 21.867], [3.156, 0.732, 22.159], [4.818, 10.104, 19.508], [1.406, 7.098, 21.866], [7.553, 1.822, 18.762], [10.156, 5.983, 22.159], [4.908, 3.317, 23.257], [8.383, 10.179, 14.911], [4.974, 3.874, 12.967], [8.845, 3.812, 16.275], [2.054, 6.995, 13.305], [2.985, 8.798, 12.219], [9.516, 0.274, 13.315], [1.78, 7.287, 17.474], [4.841, 6.375, 17.224], [6.287, 2.256, 13.616], [0.271, 4.9, 17.687], [9.489, 5.306, 14.444], [4.244, 9.77, 13.851], [2.002, 4.105, 16.504], [8.676, 7.42, 14.91], [4.928, 5.444, 15.129], [5.56, 3.439, 15.496], [6.906, 8.349, 16.433], [0.993, 0.195, 14.817], [9.856, 7.966, 16.698], [8.43, 3.069, 14.021]]}, "structure_after_r2SCAN": {"cell_angstrom": [10.5, 10.5, 29.0], "elements": "O O Si O O O O O O Si Si Si Si O O Si O Si O O O Si Si O O Si O O Si O O O O Si O Si Si O O Si O O O O O O O O Si O O O Si O O O O Si Si Si Si O Si Si O O O O O Si O O Hf O O Hf O Hf Hf O O O Hf Hf O O Hf O Hf O Hf O O O Hf O Hf O O O O O Hf O O O O O O O O O O O O O O O O Hf O O Hf Hf O O O Hf O O Hf Hf O O O Hf O O Hf Hf O Hf Hf Hf O O Gd Ho O Ho O O Ho O O Ho Ho Ho Gd O O O O O", "tags": "11001001010010001110111011101010100111100110100101100101011000010011101021212121212121112222221211111221222211121111211111121122221122221221212211111111111111111111", "positions_angstrom": [[0.279, 3.893, 12.61], [4.334, 8.622, 9.93], [0.344, 5.976, 6.242], [9.718, 9.804, 5.43], [4.069, 2.595, 10.272], [4.152, 6.838, 7.929], [7.251, 0.693, 5.315], [8.528, 5.007, 11.709], [0.529, 8.757, 7.549], [7.782, 1.435, 10.438], [0.458, 9.596, 8.921], [3.5, 6.407, 6.502], [4.268, 4.945, 11.828], [6.832, 5.11, 6.792], [0.654, 3.058, 7.973], [5.507, 4.121, 6.66], [7.091, 0.12, 9.733], [9.883, 7.994, 11.127], [7.656, 5.298, 9.167], [6.113, 8.684, 7.934], [1.051, 2.793, 10.398], [5.346, 3.423, 9.738], [7.96, 6.025, 10.571], [4.323, 5.068, 6.045], [9.078, 7.061, 10.096], [2.987, 9.269, 10.606], [6.688, 2.682, 10.316], [5.189, 3.599, 8.168], [0.215, 2.096, 9.215], [5.562, 2.706, 5.788], [6.714, 6.524, 13.786], [8.28, 10.356, 7.518], [0.699, 7.22, 11.559], [6.818, 10.139, 8.201], [4.544, 0.043, 5.398], [1.573, 3.491, 11.758], [3.608, 1.586, 11.428], [2.471, 2.294, 12.394], [9.959, 9.418, 10.219], [5.759, 1.071, 5.952], [3.595, 9.379, 7.549], [4.453, 6.473, 12.469], [8.073, 1.161, 12.009], [9.48, 6.137, 7.171], [4.782, 1.101, 12.394], [8.721, 3.647, 7.522], [3.735, 7.748, 5.54], [1.784, 8.922, 9.616], [0.486, 8.895, 5.915], [9.172, 1.93, 9.715], [6.71, 6.872, 11.144], [1.92, 6.02, 6.719], [4.563, 8.34, 8.353], [1.274, 0.247, 16.894], [1.916, 9.595, 5.47], [5.072, 4.876, 10.426], [0.292, 7.362, 5.345], [5.983, 7.254, 12.531], [1.425, 1.365, 15.656], [8.717, 0.44, 6.046], [3.476, 9.358, 5.92], [0.119, 4.393, 5.763], [10.071, 3.192, 6.757], [9.302, 4.478, 13.045], [9.642, 1.796, 6.045], [0.574, 0.648, 8.545], [5.746, 8.769, 12.914], [2.618, 4.784, 11.678], [2.953, 0.385, 10.604], [8.234, 5.179, 7.659], [8.973, 8.46, 12.404], [5.866, 0.78, 7.548], [6.719, 6.084, 21.752], [5.946, 3.023, 18.436], [4.97, 7.198, 21.461], [3.587, 7.462, 18.134], [6.718, 4.711, 23.224], [4.947, 4.698, 19.042], [1.472, 3.421, 22.852], [5.688, 0.782, 14.877], [3.221, 4.712, 23.223], [6.797, 0.536, 19.704], [8.47, 8.671, 22.848], [0.235, 3.958, 19.116], [1.473, 9.926, 21.266], [3.022, 8.537, 14.973], [6.871, 7.041, 17.694], [0.479, 2.68, 15.666], [3.219, 6.084, 21.75], [3.22, 9.961, 23.224], [10.22, 0.838, 21.748], [10.22, 4.714, 23.225], [3.22, 2.271, 23.279], [6.72, 7.521, 23.277], [1.518, 0.371, 18.954], [1.472, 4.675, 21.269], [1.215, 8.905, 15.72], [9.015, 3.299, 18.44], [5.428, 8.372, 18.608], [3.824, 3.873, 17.419], [8.308, 10.534, 17.695], [8.468, 4.676, 21.27], [8.47, 3.42, 22.852], [10.367, 5.917, 19.673], [10.22, 2.273, 23.276], [3.219, 7.52, 23.275], [4.97, 1.949, 21.462], [10.22, 7.524, 23.276], [7.54, 2.063, 16.434], [0.293, 8.951, 18.857], [5.474, 0.537, 17.426], [8.468, 9.925, 21.264], [10.103, 0.757, 19.668], [8.505, 7.748, 18.635], [0.444, 8.302, 14.048], [2.975, 1.95, 15.752], [8.47, 7.2, 21.461], [3.332, 0.962, 19.68], [7.822, 5.803, 16.489], [7.151, 10.392, 16.005], [1.365, 2.474, 18.564], [6.482, 5.843, 19.398], [4.903, 2.326, 16.592], [6.72, 0.835, 21.752], [2.829, 5.471, 14.709], [3.399, 6.056, 19.51], [10.219, 9.964, 23.218], [1.471, 8.671, 22.848], [4.97, 9.922, 21.267], [1.472, 1.952, 21.462], [8.933, 9.586, 19.287], [10.462, 7.088, 18.044], [4.971, 4.673, 21.267], [6.721, 2.271, 23.278], [6.721, 9.962, 23.223], [4.971, 8.668, 22.851], [3.053, 9.339, 18.56], [8.47, 1.952, 21.461], [3.22, 0.835, 21.753], [4.879, 10.208, 19.149], [1.47, 7.201, 21.46], [7.626, 1.92, 18.4], [10.219, 6.086, 21.753], [4.971, 3.42, 22.85], [8.534, 10.046, 14.666], [4.987, 3.992, 12.889], [8.914, 3.934, 16.023], [2.054, 7.092, 13.171], [2.936, 8.872, 12.17], [9.71, -0.109, 13.049], [1.835, 7.348, 17.173], [4.945, 6.216, 17.201], [6.386, 2.351, 13.405], [0.341, 4.976, 17.364], [9.602, 5.55, 14.224], [4.247, 9.905, 13.752], [2.049, 4.19, 16.205], [8.648, 7.549, 14.627], [5.039, 5.499, 14.925], [5.714, 3.497, 15.281], [6.883, 8.429, 16.159], [1.089, 0.317, 14.452], [9.954, 7.964, 16.336], [8.394, 3.353, 13.8]]}, "notes_on_the_results": {"known_limit": "Where our DFT code holds a lanthanide's 4f shell in the core, it uses pslibrary's PAW files with an added f projector. That projector was set by agreement with VASP, so a repeat in VASP isn't wholly independent. "}, "run_times": ["melt and quench of 2 cells with the learned potential PET-MAD, 64 runs (164 atoms): 2,476 to 5,236 s each on 4 vCPUs (AMD EPYC, Intel Xeon).", "r²SCAN relaxation in VASP, 128 runs (164 atoms): 1,748 to 6,874 s each on 16 vCPUs (AMD EPYC, Intel Xeon).", "HSE06 single point in VASP, 4 runs (164 atoms): 1,313 to 2,103 s each on 16 vCPUs (AMD EPYC, Intel Xeon)."]}